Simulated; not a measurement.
{"formula": "Bi2OS2", "space_group": "Cmc2_1", "property": "electronic permittivity and Born charges", "method": {"name": "HSE06 perturbation theory, with the ions held, on the structure from r²SCAN", "program": "dft", "known_error": "In our tests of HSE06 on 19 crystals without moments, the electronic permittivity was typically 2% from the measured one, and at worst 35% too low."}, "notes": ["The indices and the reflectance, at normal incidence, hold well below the gap and above the vibrations, and the polarisability is by Clausius and Mossotti's relation. A single permittivity is a mean over directions, and the single index and the reflectance follow from the mean electronic permittivity. The principal indices are listed lowest first, and the birefringence is their spread.", "Tensors have x along a and y in the plane of a and b, and a Born tensor is that of the atom at its site's listed position, with a row for each direction of the field. An element's sites are numbered in the structure's order.", "The structure's stability wasn't tested in HSE06.", "The values leave out spin–orbit coupling.", "The remaining notes are on the crystal's structure and ground state.", "Without spin–orbit coupling, the gap in r²SCAN of a compound of Pb, Bi or Po can be far wider than the real one, as it is in PbTe and Bi₂Te₃.", "With spin–orbit coupling a gap in r²SCAN is usually too narrow, so it needn't be nearer the real one than the gap without."], "caution": "The crystal's structure or ground state is in some doubt; see the notes after the results.", "structure": {"cell": {"a": 3.924, "b": 15.401, "c": 7.515}, "sites": [["Bi", "4a", 0, 0.0577, 0], ["Bi", "4a", 0, 0.3298, 0.1389], ["O", "4a", 0, 0.1005, 0.7203], ["S", "4a", 0, 0.2989, 0.5002], ["S", "4a", 0, 0.4545, 0.8685]], "relaxed_in": "r²SCAN", "starting_structure": "a calculated one from the Alexandria database"}, "values": {"electronic_permittivity": 9.43, "refractive_index": 3.07, "principal_refractive_indices": [2.858, 3.066, 3.276], "birefringence": 0.417, "reflectance_below_the_gap": 0.259, "electronic_polarisability_Å3_per_formula_unit": 20.0, "electronic_permittivity_tensor": [[10.7, 0, 0], [0, 9.4, 0], [0, 0, 8.17]], "born_charges_e": [{"site": "Bi1", "mean": 5.1, "tensor": [[6.43, 0, 0], [0, 4.87, -0.89], [0, -0.72, 4.01]]}, {"site": "Bi2", "mean": 5.33, "tensor": [[5.92, 0, 0], [0, 5.0, -0.6], [0, 0.8, 5.05]]}, {"site": "O", "mean": -3.75, "tensor": [[-4.71, 0, 0], [0, -2.91, 0.91], [0, 1.03, -3.64]]}, {"site": "S1", "mean": -3.5, "tensor": [[-3.74, 0, 0], [0, -3.76, 1.24], [0, 1.37, -3.0]]}, {"site": "S2", "mean": -3.18, "tensor": [[-3.91, 0, 0], [0, -3.2, 0.33], [0, 0.63, -2.43]]}]}, "ground_state": {"method": "r²SCAN", "program": "dft", "energy_above_hull_meV_per_atom": 33, "magnetic_order": "none"}, "notes_on_the_results": {"notes": ["The remaining notes are on the crystal's structure and ground state.", "The crystal lies 33 meV per atom above another structure of this formula, one from the Materials Project in space group P4/nmm."]}, "run_times": {"this_property": ["HSE06 single point (10 atoms, 24 k-points): 15 s on 16 vCPUs (AMD EPYC).", "HSE06 DFPT permittivity and Born charges with their ground state (10 atoms, 24 k-points, further k-points of its own for the field's response): 3.4 min on 16 vCPUs (AMD EPYC).", "Together these used 59 vCPU-minutes."]}}